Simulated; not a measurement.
{"step": "CHNH2* → CNH2* + H*", "face": "CoSi₂(111)", "about": "Part of a network of reactions for the thermal atomic layer deposition of CoSi2 on itself. The slab was cut from the crystal at rev-vdW-DF2's lattice (a = 5.349 Å), and is 10.7 Å thick, with its lowest 50% of atoms held and Si outermost. In rev-vdW-DF2 it had the lowest surface energy of 18 endings of 9 low-index faces that aren't polar, each in its smallest cell, at chemical potentials midway between those of the film's equilibria with its two neighbouring solids. In rev-vdW-DF2's tests of this slab with Cl, CO and an adatom, a finer k-mesh than the energies' moved an energy of adsorption by up to 0.02 eV (1.6%), a wider cell (where the site was the same) by 0.01 eV (1.2%), and more held layers by 0.09 eV (7.5%), where the percentages are of those energies' mean size.", "method": "Plane-wave PAW DFT in our DFT code. rev-vdW-DF2 made the structures and vibrations, from starts that learned potentials proposed, and r²SCAN+rVV10, optB88-vdW and RPBE are single points on those structures. optB88-vdW is close kin to rev-vdW-DF2, so their agreement shows little, and RPBE has no dispersion, so it binds large fragments too weakly. A star marks what is adsorbed. Each fragment is alone in its cell on a clean face, where a film that grows is crowded and rough. Energies are electronic, with no zero-point energy unless they say so. The slab is Co36Si72, with its lowest 54 atoms held, in a cell of 1.12 nm² by 27.5 Å, with a dipole correction. Its k-mesh is 2×2 shifted for structures and 3×3 shifted for energies, which are extrapolated from a Gaussian smearing of 0.2 eV. Each energy had a search for lower electronic states. rev-vdW-DF2's also tested for a magnet, and the other methods have spin only where it found one. Wavenumbers are with the slab held still, so by the reduced mass the stretch of a bond to one of its atoms is too low, by up to about half where that atom is much the lighter. Reactants and products are each at their lowest found, and apart, from runs that aren't among those timed here. Atoms count as bonded within 1.22 times the sum of their covalent radii plus 0.1 Å, and hollows of different stacking aren't told apart.", "search": "The learned potential PET-MAD began 18 scans and 40 guesses with the bonds half made, and refined the lowest, which it also tried at 24 other places. Another learned potential climbed from 32 copies of the lowest tops. DFT tried 3 of the lowest paths, and a lower one may exist. Moves between sites and conformers are taken to be faster than the step. One calculator jumped between all these structures, which is the likely cause of any warning on its trajectory's energy.", "known_errors": ["Against 15 barriers of small molecules on Ru, Rh, Ir and NiAl, derived from measurements (three are those of functionals that match molecular beams, one of them RPBE), the mean absolute error was 0.41 eV (46% of the mean size) in rev-vdW-DF2, 0.50 (55%) in r²SCAN+rVV10, 0.35 (39%) in optB88-vdW and 0.16 (18%) in RPBE. On average rev-vdW-DF2 put the 7 from the gas 0.56 eV (77%) too low, the 5 splittings on the surface 0.29 eV (31%) too low and the 3 recombinations 0.28 eV (22%) too high. In rev-vdW-DF2, 29 differences between them of over 0.2 eV (0.87 on average) were 58% off, and 86% had the right sign. So rev-vdW-DF2 missed our pass mark (0.2 eV and 25%, with differences under 50% off and 85% right in sign). RPBE met it. Trends between faces are barely tested. No measured case had a halogen, a precursor or a large ligand, or was on Mo or a silicide.", "A random 162 steps were searched again on PET-MAD alone, about three times as hard and from another seed. In rev-vdW-DF2 its top was over 0.1 eV lower (about 14% of a typical barrier) in 24, and that much higher in 11. Only 10 of the lower ones were converged saddles that lead to the products, and those were at most 0.5 eV lower.", "As a test of the program alone, VASP made r²SCAN+rVV10 single points on the same structures for 1099 steps of smaller fragments without spin. Its barriers differed from our DFT code's by a mean 0.004 eV (0.6% of their mean size), and by at most 0.03."], "outcome": "The top is a saddle that was converged on DFT's forces, with a negative curvature along its mode. DFT relaxations from its two sides gave the structures before and after it. Those could stop at 0.05 eV/Å, so either may be a shelf and no true minimum.", "top_above_the_reactants_eV": {"rev-vdW-DF2": 0.91, "r²SCAN+rVV10": 0.85, "optB88-vdW": 0.97, "RPBE": 0.84, "range": "0.13 eV, 15% of their mean size (0.12 eV without RPBE)"}, "reaction_energy_eV": {"rev-vdW-DF2": 0.06, "r²SCAN+rVV10": -0.05, "optB88-vdW": 0.09, "RPBE": -0.04, "range": "0.14 eV, of values near zero (0.14 eV without RPBE)", "signs": "differ"}, "rates": {"about": "By transition-state theory, at kT/h over the highest in free energy of the top and the two sides, with no tunnelling, diffusion or count of equivalent paths. Where two fragments meet, a constant is per site, and is to be multiplied by both coverages. The adsorbate's atoms vibrate harmonically on a rigid slab, with imaginary modes and those under 50 cm⁻¹ raised to that, which understates the entropy of what is loosely bound.", "°C": [200, 300, 400], "forward": {"rev-vdW-DF2_zero_point_change_to_the_top_eV": -0.15, "rev-vdW-DF2_prefactor_over_the_top_at_300_°C_per_s": "2.6e+13", "log10_rate_constant_per_s": {"rev-vdW-DF2": [5.2, 6.7, 7.8], "r²SCAN+rVV10": [5.9, 7.3, 8.3], "optB88-vdW": [4.6, 6.2, 7.4], "RPBE": [6.0, 7.4, 8.4], "range": [1.4, 1.2, 1.0], "range_without_RPBE": [1.3, 1.1, 0.9]}}, "backward": {"rev-vdW-DF2_zero_point_change_to_the_top_eV": -0.03, "rev-vdW-DF2_prefactor_over_the_top_at_300_°C_per_s": "7.3e+12", "log10_rate_constant_per_s": {"rev-vdW-DF2": [4.0, 5.6, 6.7], "r²SCAN+rVV10": [3.5, 5.2, 6.3], "optB88-vdW": [3.7, 5.4, 6.5], "RPBE": [3.8, 5.4, 6.5], "range": [0.5, 0.4, 0.4], "range_without_RPBE": [0.5, 0.4, 0.4]}}}, "in_rev-vdW-DF2": {"apart": {"CHNH2*": "C to 1 Co and 1 Si; N to 1 Si", "CNH2*": "C to 1 Co and 1 Si", "H*": "H to 1 Co and 1 Si"}, "along_the_path": {"before": {"eV_against_the_top_on_the_structures_mesh": -0.87, "parting_C1–H2_Å": 1.09, "bonded": "C to 1 Si"}, "top": {"eV_against_the_top_on_the_structures_mesh": 0.0, "parting_C1–H2_Å": 1.44, "bonded": "C to 1 Co and 1 Si; H to 1 Co"}, "after": {"eV_against_the_top_on_the_structures_mesh": -0.25, "parting_C1–H2_Å": 2.15, "bonded": "C to 1 Co and 1 Si; H to 1 Co and 1 Si"}}, "at_the_top": {"bonds_to_the_slab_Å": {"C1–Si(s)": [1.85], "C1–Co(s)": [1.88], "H2–Co(s)": [1.56]}, "own_bonds_Å": {"C1–N3": 1.32, "N3–H4": 1.02, "N3–H5": 1.02}, "bader_charge_e": -0.62, "bader_charges_e": {"C1": -0.25, "H2": -0.06, "N3": -1.13, "H4": 0.4, "H5": 0.42}, "work_function_eV": {"clean": 5.15, "with_it": 4.11}, "d_band_centre_of_the_bonded_atoms_when_clean_eV": -1.26, "largest_move_of_a_slab_atom_Å": 0.32, "wavenumbers_cm-1": "667i 86 199 389 452 466 510 560 627 1135 1402 1590 1785 3358 3495", "structure_Å": "C1 0.00 0.00 1.22; H2 0.57 1.31 1.06; N3 0.35 -0.34 2.45; H4 1.28 -0.12 2.82; H5 -0.23 -0.96 3.01; Co(s) 0.72 0.70 -0.36; Si(s) -1.37 -0.49 0.08"}}, "run_times": ["a search for a fragment's poses with the learned potential PET-MAD (113 atoms): 202 s on 16 vCPUs (Intel Xeon).", "a search for a step's saddles with the learned potential PET-MAD (113 atoms): 1,987 s on 16 vCPUs (AMD EPYC).", "rev-vdW-DF2 search for a saddle and its ends in our DFT code, with the learned potential PET-MAD choosing the steps, 2 runs (113 atoms): 378 to 841 s each on 16 vCPUs (AMD EPYC).", "rev-vdW-DF2 relaxation of a slab in our DFT code (108 atoms): 32 s on 16 vCPUs (AMD EPYC).", "rev-vdW-DF2 single point on a slab in our DFT code, with a search for lower electronic states, 3 runs (108 to 113 atoms): 19 to 386 s each on 16 vCPUs (AMD EPYC, Intel Xeon).", "r²SCAN+rVV10 single point on a slab in our DFT code, with a search for lower electronic states, 2 runs (108 to 113 atoms): 115 to 239 s each on 16 vCPUs (AMD EPYC).", "optB88-vdW single point on a slab in our DFT code, with a search for lower electronic states, 2 runs (108 to 113 atoms): 45 to 82 s each on 16 vCPUs (AMD EPYC).", "RPBE single point on a slab in our DFT code, with a search for lower electronic states, 2 runs (108 to 113 atoms): 34 to 59 s each on 16 vCPUs (AMD EPYC).", "searches for saddles and their ends with a learned potential, and not DFT (113 atoms): 21 s on one shared H100.", "rev-vdW-DF2 force constants of an adsorbate by finite differences in our DFT code (113 atoms): 567 s on 16 vCPUs (AMD EPYC)."]}